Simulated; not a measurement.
{"formula": "TaW4Ir5", "space_group": "P4/mmm", "property": "Mössbauer parameters", "of": {"nucleus": "193Ir"}, "method": {"name": "r²SCAN", "program": "dft", "known_error": "These runs use's own PAW data, which differ from the ground state's."}, "notes": ["Spin–orbit coupling is left out, which can move the gradients at and beside Ta, W and Ir. In our tests it moved some heavy elements' by next to nothing, and Bi's in Bi₂Se₃ by over half."], "caution": "Some of these results are doubtful; see the notes after them.", "structure": {"cell": {"a": 2.778, "c": 19.525}, "sites": [["Ta", "1a", 0, 0, 0], ["W", "2g", 0, 0, 0.2007], ["W", "2g", 0, 0, 0.4004], ["Ir", "1d", 0.5, 0.5, 0.5], ["Ir", "2h", 0.5, 0.5, 0.104], ["Ir", "2h", 0.5, 0.5, 0.3016]], "relaxed_in": "r²SCAN", "starting_structure": "a calculated one from the Alexandria database"}, "values": {"sites": {"Ir1": {"isomer_shift_mm_per_s": 0.75, "quadrupole_splitting_mm_per_s": -0.9, "Vzz_1e21_V_per_m2": -5.83, "asymmetry": 0, "Vzz_axis": "along c"}, "Ir2": {"isomer_shift_mm_per_s": 0.89, "quadrupole_splitting_mm_per_s": -0.65, "Vzz_1e21_V_per_m2": -4.2, "asymmetry": 0, "Vzz_axis": "along c"}, "Ir3": {"isomer_shift_mm_per_s": 0.74, "quadrupole_splitting_mm_per_s": -0.82, "Vzz_1e21_V_per_m2": -5.31, "asymmetry": 0, "Vzz_axis": "along c"}}, "mean_isomer_shift_mm_per_s": 0.8}, "ground_state": {"method": "r²SCAN", "program": "dft", "energy_above_hull_meV_per_atom": 60, "magnetic_order": "none"}, "notes_on_the_results": {"notes": ["The parameters are for atoms at rest. Velocities are for the γ ray of 73 keV. The splitting has the sign of eQVzz, for the ground level's tabulated quadrupole moment Q of +751 mb (Stone, IAEA, INDC(NDS)-0833, 2021). A site's number counts its element's sites in the structure's order.", "At Ir1, a coarser mesh of k-points changes the quadrupole splitting by 0.05 mm/s.", "At Ir2, a coarser mesh of k-points changes the quadrupole splitting by 0.09 mm/s.", "At Ir3, a coarser mesh of k-points changes the quadrupole splitting by 0.06 mm/s.", "By Löwdin's projections in the DFT code, Ir1's d orbitals hold 7.87 electrons, and dxy + dx²−y² − (dxz + dyz)/2 − dz² is +0.02, with z along the axis of Vzz; Ir2's d orbitals hold 7.88 electrons, and dxy + dx²−y² − (dxz + dyz)/2 − dz² is +0.03, with z along the axis of Vzz; Ir3's d orbitals hold 7.88 electrons, and dxy + dx²−y² − (dxz + dyz)/2 − dz² is +0.02, with z along the axis of Vzz. These counts move charge from anions to cations, so they compare only between sites with like neighbours, and to about 0.03 electron. A positive imbalance makes Vzz more positive, but uneven p orbitals, which aren't counted, often outweigh it.", "The isomer shift is against Ir metal, from the density at the nucleus by a straight line that is fitted to the measured shifts of 7 sites. So few sites make the known error itself unsure, and five of them are complex ions, which we calculated in salts of our own choice."]}, "run_times": {"this_property": ["r²SCAN single point with electric field gradients (10 atoms, 2,646 k-points): 3.1 min on 4 vCPUs (Intel Xeon).", "r²SCAN single point with electric field gradients on a coarser k-mesh as a check (10 atoms, 1,296 k-points): 77 s on 4 vCPUs (Intel Xeon).", "r²SCAN single point (10 atoms, 676 k-points): 39 s on 4 vCPUs (Intel Xeon).", "Together these used 20 vCPU-minutes."]}}